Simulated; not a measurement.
{"formula": "BaHfSe3", "space_group": "P-1", "property": "dielectric response", "method": {"name": "r²SCAN perturbation theory for the field, and r²SCAN+rVV10 finite displacements for the vibrations, at 0 K", "program": "dft", "known_error": "In our tests against measurements, in r²SCAN, electronic permittivities were typically 5% off (81 crystals)."}, "notes": ["The remaining notes are on the crystal's structure and ground state.", "The ground state's two gaps alone don't show whether spin–orbit coupling has inverted the bands.", "With spin–orbit coupling a gap in r²SCAN+rVV10 is usually too narrow, unless the bands are inverted, so it needn't be nearer the real one than the gap without."], "caution": "Some of these results are doubtful; see the notes after them.", "structure": {"cell": {"a": 6.475, "b": 7.171, "c": 7.162, "alpha": 60.03, "beta": 80.44, "gamma": 89.01}, "sites": [["Ba", "2i", 0.2334, 0.6599, 0.6715], ["Hf", "1a", 0, 0, 0], ["Hf", "1d", 0.5, 0, 0], ["Se", "2i", 0.2118, 0.148, 0.1935], ["Se", "2i", 0.2265, 0.6579, 0.1565], ["Se", "2i", 0.3099, 0.188, 0.6546]], "relaxed_in": "r²SCAN+rVV10", "starting_structure": "a calculated one from the Alexandria database"}, "values": {"static_permittivity": null, "electronic_permittivity": null, "ionic_permittivity": null, "refractive_index": null, "principal_refractive_indices": null, "birefringence": null, "reflectance_below_the_gap": null, "electronic_polarisability_Å3_per_formula_unit": null, "static_permittivity_tensor": null, "electronic_permittivity_tensor": null, "born_charges_e": null, "infrared_active_frequencies_cm-1": null, "permittivity_that_each_adds": null, "other_optical_frequencies_cm-1": null, "highest_polar_longitudinal_frequency_cm-1": null}, "ground_state": {"method": "r²SCAN+rVV10", "program": "dft", "energy_above_hull_meV_per_atom": 43, "magnetic_order": "none"}, "notes_on_the_results": {"notes": ["Those differ slightly, which adds to the error of any difference between the runs, and can by itself fail a check.", "The numbers that follow are only as calculated, and are too unsure to count as results. In r²SCAN+rVV10 the least direct gap is only 0.28 eV, under our limit of 0.3 eV, below which the response to a field may not be converged.", "Electronic permittivity ε∞, with the ions held: principal values of 7.87, 9.16 and 13.08, with a mean of 10.03. Well below the gap and above the vibrations, the mean gives a refractive index of 3.168, and the birefringence is 0.812. The least direct gap is only 0.28 eV in r²SCAN+rVV10, whose gaps are usually too narrow, so the electronic permittivity and the figures that grow with it may be too large. In our tests r²SCAN's ε∞ was 7% above measurement in GaAs, but 29% in Cu₂O, whose band edge has d states.", "Born charges in e, as means over directions: Ba +3.11 (principal values +2.56, +3.30 and +3.47), Hf1 +5.86 (principal values +3.91, +4.27 and +9.42), Hf2 +5.95 (principal values +3.71, +4.43 and +9.70), Se1 −3.03 (principal values −4.41, −3.14 and −1.55), Se2 −3.03 (principal values −4.25, −3.25 and −1.57), Se3 −2.96 (principal values −4.52, −2.89 and −1.47).", "Static permittivity, with the ions free and the cell held: principal values of 24.5, 25.1 and 118, with a mean of 55.7. Of the 45.7 that the ions add to the mean permittivity, 18.9 comes from the vibration at 62 cm⁻¹ (kinetic energy 35% Ba, 34% Hf and 31% Se), 7.11 from that at 88 cm⁻¹ (53% Ba and 44% Se) and 6.60 from that at 64 cm⁻¹ (64% Ba, 21% Se and 15% Hf). The lowest vibration that adds 0.1 or more is at 28 cm⁻¹ (69% Hf and 22% Ba), and adds 6.42. The polar vibrations' mean frequency, weighted by what each adds and taken over inverse squares, is 50 cm⁻¹.", "Optical vibrations at Γ, without the longitudinal shift, run from 26 to 236 cm⁻¹, and number 27. The lowest optical vibration's kinetic energy is 95% Se, and the highest one's 53% Se and 47% Hf. With the field that a long polar wave brings, the highest frequency in any direction is 236 cm⁻¹.", "Spin–orbit coupling more than halves the gap in r²SCAN+rVV10, so these values, which leave it out, may be far off.", "The remaining notes are on the crystal's structure and ground state.", "The crystal lies 43 meV per atom above another structure of this formula, one from our own calculations in space group Pnma.", "In r²SCAN+rVV10, a gap as narrow as this crystal's is often half the real one, or less."]}, "run_times": {"this_property": ["r²SCAN+rVV10 finite-difference Γ-point phonons with their ground state (10 atoms, 150 k-points): 4.8 min on 16 vCPUs (AMD EPYC).", "r²SCAN DFPT permittivity and Born charges with their ground state (10 atoms, 150 k-points, 800-point k-mesh for the field's response in a reduced basis): 14 min on 16 vCPUs (AMD EPYC).", "r²SCAN DFPT permittivity and Born charges with their ground state (10 atoms, 630 k-points, further k-points of its own for the field's response): 5.6 min on 16 vCPUs (AMD EPYC).", "Together these used 6.5 vCPU-hours."]}}